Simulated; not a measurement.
{"formula": "Eu2B5O9Cl", "space_group": "Pnn2", "property": "effective masses", "method": {"name": "r²SCAN without spin–orbit coupling or phonons, as the bare bands' conductivity masses, averaged over each edge's carriers at 300 K", "program": "The DFT code and BoltzTraP2 26.3.1", "known_error": "We have no test on magnets or on bands as narrow as its holes', whose masses depend strongly on the functional, and whose real carriers often hop as small polarons."}, "notes": ["A carrier's mass is the harmonic mean over directions.", "The distance to the next band is the least at one k-point, among the states within 0.1 eV of the edge.", "A density-of-states mass is that of one band with both spins which would hold as many carriers.", "Spin–orbit coupling on its heavy atoms can change the masses markedly.", "The moments are held in their order, which a real crystal may have lost at 300 K. Another order, even of nearly the same energy, can halve or double a heavy mass.", "Values are capped at 50 mₑ. A heavier mass is only rough, and the interpolation's noise can make it far too light.", "r²SCAN puts europium's filled 4f states too high, so the holes here may be theirs where a real crystal's aren't.", "Coordinates of k are in the reciprocal axes of the conventional cell.", "The remaining notes are on the crystal's structure and ground state.", "r²SCAN can make the volume of a compound of divalent Eu 5% too small.", "r²SCAN puts europium's filled 4f states too high, so the real gap may be much wider than r²SCAN's.", "r²SCAN can choose the wrong magnetic order, or give one to a crystal that really has none."], "caution": "Some of these results are doubtful; see the notes after them.", "values": {"electron_mass_mₑ": 0.63, "electron_masses_by_direction_mₑ": {"along b": 0.6, "along a": 0.6, "along c": 0.7}, "electron_density_of_states_mass_mₑ": 0.39, "effective_density_of_conduction_states_at_300_K_per_cm3": 6.1e+18, "conduction_bottom_at": "Γ", "distance_to_the_next_conduction_band_of_its_spin_eV": 0.48, "distance_to_the_conduction_bottom_of_the_other_spin_eV": 0.3, "hole_mass_mₑ": "over 50", "hole_masses_by_direction_mₑ": {"along c": "over 50", "along a": "over 50", "along b": "over 50"}, "hole_density_of_states_mass_mₑ": 35, "effective_density_of_valence_states_at_300_K_per_cm3": 5.3e+21, "valence_top_at": "zone-boundary point k = (0, 0.5, 0.5)", "distance_to_the_next_valence_band_of_its_spin_eV": 0.0, "distance_to_the_valence_top_of_the_other_spin_eV": "over 3"}, "structure": {"cell": {"a": 11.285, "b": 11.379, "c": 6.507}, "sites": [["Eu", "4c", 0.0496, 0.2475, 0], ["Eu", "4c", 0.2406, 0.4729, 0.3389], ["B", "4c", 0.001, 0.7464, 0.4689], ["B", "4c", 0.1744, 0.7265, 0.696], ["B", "4c", 0.1999, 0.8134, 0.344], ["B", "4c", 0.2204, 0.2074, 0.5274], ["B", "4c", 0.2328, 0.037, 0.3032], ["O", "4c", 0.0462, 0.7134, 0.6536], ["O", "4c", 0.0715, 0.79, 0.3163], ["O", "4c", 0.1167, 0.2686, 0.4264], ["O", "4c", 0.179, 0.7548, 0.9139], ["O", "4c", 0.2088, 0.0777, 0.495], ["O", "4c", 0.228, 0.2209, 0.7477], ["O", "4c", 0.2297, 0.9236, 0.2415], ["O", "4c", 0.2275, 0.8178, 0.5651], ["O", "4c", 0.2363, 0.6149, 0.649], ["Cl", "2a", 0, 0, 0.8934], ["Cl", "2b", 0, 0.5, 0.1437]], "relaxed_in": "r²SCAN", "starting_structure": "a measured one from the Crystallography Open Database"}, "ground_state": {"method": "r²SCAN", "program": "dft", "energy_above_hull_meV_per_atom": 0, "magnetic_order": "ferromagnetic"}, "notes_on_the_results": {"notes": ["The valence band comes within 0.02 eV of its top at Γ too.", "Holes, whose edge lies at the zone-boundary point k = (0, 0.5, 0.5): 4000 mₑ along c, 4200 along a and 6600 along b, with a harmonic mean of 4700. Their band comes within 0.02 eV of that edge at Γ, where the gap counts as direct. Their density-of-states mass, that of one band with both spins which would hold as many carriers as all their valleys do, is 35.3 mₑ. Four bands of one spin meet at the edge, to within 5 meV. The other spin's edge lies about 4.76 eV lower.", "The gap of these bands, 1.11 eV, is well under HSE06's, 3.35, so their edges may be other states than the real ones, or have other shapes.", "The interpolation failed our checks on a uniform k-mesh of 72 points, so these masses are from one of 168, with any finer points near the band edges."]}, "run_times": {"this_property": ["r²SCAN single point with band energies, 13 runs (68 atoms, 54 k-points, spin-polarised): from 77 s (bands at 1 k-point) to 21 min (bands at 320 k-points) on 16 vCPUs (AMD EPYC), summing to 1.7 h.", "BoltzTraP2, band interpolation and Boltzmann transport, 2 runs (68 atoms, 59 bands): 6 s (215 irreducible k-points) and 34 s (502 irreducible k-points) on 4 vCPUs (AMD EPYC).", "Together these used 27 vCPU-hours."]}}